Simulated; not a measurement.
{"formula": "Ca3SbN", "space_group": "P6_3/mmc", "property": "orbital make-up of the electronic states", "method": {"name": "r²SCAN, with Löwdin's projections of the states", "program": "our DFT code", "known_error": "In our tests on 61 crystals, our DFT code and VASP agreed within 0.05 eV on a centre and 1 point on a share nine times in ten, but another choice of orbitals often changes a share by 10 to 60% of itself, and typically moves a centre by 0.1 eV, or by 0.3 for an early metal's d and 0.7 for a metal's p."}, "notes": ["Our DFT code projects the states on free atoms' orbitals, made orthogonal by Löwdin's method, and our own script averages over energy, so counts and shares are approximate.", "A shell's centre is the mean energy of the middle 80% of its filled states, over all its element's atoms, and its marks are the means around their 10% and 90% points. Its count includes its share of the bonds, so a formally empty shell has one too.", "What a shell has below the lowest energy that is counted, as in the 2s bands of N, O and F, is left out, so its count can be short.", "Energies are from the valence-band top, and states are counted down to −12 eV, or −17 for Sb 5s. A shell may have gaps between its marks, so its centre is a mean and needn't be a level. Weight in a distant band can pull a mark far out, and the centre too.", "The shares of the highest filled and the lowest empty state are means over any states that are degenerate with them. Those within 0.3 eV can differ, since a flatter band nearby can outweigh that state.", "The empty d shell of Ca is projected on for the shares, and not for the counts.", "The d shell of Ca is wide enough to take in part of the neighbours' states, so its weight in the filled states can be too high.", "These states are calculated without spin–orbit coupling, which would split Sb 5p."], "caution": "Some of these results are doubtful; see the notes after them.", "structure": {"cell": {"a": 6.84, "c": 5.949}, "sites": [["Ca", "6h", 0.8477, 0.6954, 0.25], ["Sb", "2c", "1/3", "2/3", 0.25], ["N", "2a", 0, 0, 0]], "relaxed_in": "r²SCAN", "starting_structure": "a calculated one from the Alexandria database"}, "values": {"filled_shells": {"Sb 5s": {"electrons_per_atom": 1.8, "centre_eV": -8.76, "lower_mark_eV": -9.0, "upper_mark_eV": -8.3}, "Sb 5p": {"electrons_per_atom": 4.9, "centre_eV": -1.9, "lower_mark_eV": -3.1, "upper_mark_eV": -1.2}, "N 2p": {"electrons_per_atom": 4.9, "centre_eV": -1.89, "lower_mark_eV": -2.9, "upper_mark_eV": -1.0}}, "shares_within_0.3_eV_of_the_valence_band_top_percent": {"N 2p": 58, "Sb 5p": 27, "Ca 3d": 12, "the rest": 3}, "shares_within_0.3_eV_of_the_conduction_band_bottom_percent": {"Ca 3d": 42, "N 2p": 3, "Sb 5p": 2, "Sb 5s": 1, "the rest": 52}, "shares_of_the_highest_filled_state_percent": {"N 2p": 59, "Sb 5p": 37, "Ca 3d": 2, "the rest": 2}, "shares_of_the_lowest_empty_state_percent": {"Ca 3d": 43, "the rest": 56}}, "ground_state": {"method": "r²SCAN", "program": "our DFT code", "energy_above_hull_meV_per_atom": 70, "magnetic_order": "none"}, "notes_on_the_results": {"notes": ["The rest of the states lies in shells that aren't named, such as most elements' outer s, or in no orbital, as between the atoms. At the conduction-band bottom it is so large that the named shells are a poor description. Most metals' empty p shells aren't projected on, so their neighbours' counts and shares take in part of that weight.", "The remaining notes are on the crystal's structure and ground state.", "The crystal lies 70 meV per atom above another structure of this formula, one from the Materials Project in space group Pm-3m.", "Without spin–orbit coupling, a narrow gap in r²SCAN of a compound of Sb, Te, Hg or Tl can be too wide as well as too narrow."]}, "run_times": {"this_property": ["Our DFT code, r²SCAN single point with density of states, 2 runs (10 atoms, 5×5×5 k-mesh, 10×10×10 k-mesh for the density of states): 11 to 14 s each on 16 vCPUs (AMD EPYC).", "Of these, the runs added for the analysis of the shells (methods run: r²SCAN) used 2.9 vCPU-minutes.", "Of these, the runs added for the analysis of the band edges (methods run: r²SCAN) used 3.7 vCPU-minutes.", "A calculation may also rest on runs that weren't added for it."]}}